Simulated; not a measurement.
{"formula": "LaZnFeTiO6", "space_group": "Pc", "property": "magnetic ground state among collinear orders", "method": {"name": "r²SCAN+U (U = 2.5 eV on Fe and 1.4 eV on Ti)", "program": "dft", "known_error": "On oxides and halides with a U in our tests, it told rightly whether a magnet has a net moment or is an antiferromagnet in 158 of 184, missed measured ordered moments by 0.3 μB on average, and gave an order to 10 of 11 that really have none. Its competing phases and elements may have used any of our builds. Put on one zero, their energies agreed within 0.13 meV per atom in nine of ten, but about one magnetic run in fifty ended in another state."}, "notes": ["The moments are spins alone, and a site's is that within a sphere whose radius is about 0.4 of its atom's shortest bond.", "A label such as O2 counts that element's sites, in the structure's order.", "In our tests on oxides, the gap in r²SCAN with a U missed measured ones by 0.5 eV on average, and was about as often too wide as too narrow."], "caution": "Some of these results are doubtful; see the notes after them.", "structure": {"cell": {"a": 5.349, "b": 6.135, "c": 9.103, "beta": 125.83}, "sites": [["La", "2a", 0, 0.1555, 0], ["Zn", "2a", 0.4987, 0.1451, 0.5007], ["Fe", "2a", 0.2414, 0.3099, 0.7408], ["Ti", "2a", 0.7511, 0.3116, 0.257], ["O", "2a", 0.062, 0.103, 0.3028], ["O", "2a", 0.3726, 0.4262, 0.2063], ["O", "2a", 0.4665, 0.0941, 0.7006], ["O", "2a", 0.533, 0.2306, 0.0038], ["O", "2a", 0.8448, 0.2255, 0.498], ["O", "2a", 0.95, 0.4395, 0.7909]], "relaxed_in": "r²SCAN+U (U = 2.5 eV on Fe and 1.4 eV on Ti)", "starting_structure": "a calculated one from the Alexandria database"}, "values": {"magnetic_order": "antiferromagnetic", "kind_of_order_is_decided_in_this_method": true, "net_moment_μB_per_formula_unit": 0.0, "site_moments_μB": {"Fe": [3.82, -3.82], "O2": [0.16, -0.16], "O3": [0.13, -0.13], "O4": [0.09, -0.09], "O5": [0.08, -0.08], "O6": [0.06, -0.06]}, "list_of_orders": [{"order": "spins opposed in half of the Fe–Fe pairs at 5.12 Å, all at 6.14 Å and all at 7.38 Å", "energy_meV_per_magnetic_atom": -6.2}, {"order": "the ground state's order (spins opposed in all of the Fe–Fe pairs at 5.12 Å, none at 6.14 Å and none at 7.38 Å)", "energy_meV_per_magnetic_atom": -6.1}, {"order": "spins opposed in half of the Fe–Fe pairs at 5.12 Å, none at 6.14 Å and all at 7.38 Å", "energy_meV_per_magnetic_atom": -6.1}, {"order": "spins opposed in half of the Fe–Fe pairs at 5.12 Å, none at 6.14 Å and none at 7.38 Å", "energy_meV_per_magnetic_atom": -5.2}, {"order": "parallel spins", "energy_meV_per_magnetic_atom": 0}]}, "ground_state": {"method": "r²SCAN+U", "program": "dft", "energy_above_hull_meV_per_atom": 89}, "notes_on_the_results": {"notes": ["By their coarse meshes of k-points, the list's energies can be several meV off.", "Spins are opposed in all of the Fe–Fe pairs at 5.12 Å and in none at 5.35 Å. The spins form alternating (001) layers, 3.7 Å apart.", "This is the lowest state found from 13 collinear starts. The list's distances and energies, per Fe, are from rougher runs with fewer k-points, on the structure relaxed from parallel spins. With the full k-points, and relaxed only where that promised a gain, this state lies 6.1 meV per Fe below parallel spins. Relaxing this order promised next to no gain, so its structure is the one to which the parallel start relaxed. The list leaves out further states, from −4.6 up."]}}